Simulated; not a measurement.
{"material": "amorphous SiO₂/largely crystalline HfO₂ with an oxide layer of 50% Ba and 50% V", "family": "dipole layers between amorphous silica and largely crystalline hafnia", "design": {"dopant": "Ba", "codopant": "V", "share": 50}, "added_cations_1e14_per_cm2": {"Ba": 3.63, "V": 3.63}, "method": "Learned potentials made this structure. NEP89 quenched the two films, and PET-MAD relaxed them, and then, with every mass set to 25 u, melted the middle of the stack at 5000 K, held it at 3200 K for 4.5 ps, cooled it to 1400 K in 9 ps and then to 100 K, and relaxed it. r²SCAN at 500 eV (PAW, Γ point, dipole correction) then relaxed it for up to 12 steps, towards 0.12 eV/Å. Atoms tagged 0 stayed where the potentials put them, and those tagged 2 moved as one body. The undoped stacks' and crystalline oxides' values were calculated beforehand in the DFT code, with the same PAW files. A threshold shift is the vacuum step of a blank, which is the same stack with a layer of HfO₂, less this stack's.", "check_against_measurements": "This method missed its check: for six elements, differences between mean shifts were 0.32 V off, where 0.25 was allowed and predicting no change gives 0.44. That supports a large change's direction, and not its size. The other quantities are unchecked. No measured shift was compared for Ba. No measured shift was compared for V.", "limits": "There is no silicon channel, gate metal or fixed charge, and the layer was put at the interface by hand. The potentials have no explicit long-range electrostatics. PET-MAD's energies favour large dipoles more than r²SCAN's do, so it probably exaggerates differences between layers. The slab's free faces can set its gap. The melt's height is fixed by an assumed volume for each oxide, which the added thickness mostly repeats.", "note": "This is one small glass. Its step scatters from glass to glass by 0.6 to 1.2 V, depending on the layer, so only the mean of many is a prediction. A state's shares are as the DFT code divides it among the atoms, and another division would give other shares.", "zero_of_the_shifts": "The blank only adds HfO₂ to HfO₂, which should shift nothing, yet its vacuum step lies 0.26 ± 0.05 V from that of the stack with no layer, for an unknown cause. So the zero of these shifts is unsure by about that much, and those from the blank were mostly more negative than the measured ones.", "threshold_shift_of_all_cells_V": {"mean": -0.621, "standard_error": 0.083, "cells": 127, "mean_from_the_stack_with_no_layer": -0.362}, "r2SCAN": {"vacuum_step_hafnia_less_silica_eV": 1.095, "slab_gap_eV": 2.23, "highest_filled_state_shares": {"Si": 0.0, "O": 0.94, "Hf": 0.04, "Ba": 0.01, "V": 0.02}, "lowest_empty_state_shares": {"Si": 0.01, "O": 0.3, "Hf": 0.01, "Ba": 0.01, "V": 0.68}, "threshold_shift_V": -3.178, "largest_force_left_eV_per_angstrom": 0.105, "dopants": {"Ba": {"effective_coordination_number": 5.63, "oxygen_bond_angstrom": 2.687, "share_of_its_oxygens_on_Si": 0.36, "share_of_its_oxygens_on_Hf": 0.56}, "V": {"effective_coordination_number": 3.86, "oxygen_bond_angstrom": 1.723, "share_of_its_oxygens_on_Si": 0.07, "share_of_its_oxygens_on_Hf": 0.67}}, "Si_O_Si_bridges": 46, "oxygens_on_one_Si": 4, "O_O_bonds": 0}, "structure_from_the_learned_potentials": {"cell_angstrom": [10.5, 10.5, 30.0], "elements": "Si Si Si O O Si O Si O O O O O Si O Si O Si O O O Si O O Si O O O O O Si Si Si O Si Si O Si O O O O Si O Si O O O O O Si Si O O O Si Si O O O Si O O Si O O O O O O O O Hf O O O Hf O O O O O O O O O O O Hf Hf O O O O Hf O Hf Hf Hf Hf Hf O O O O Hf O Hf O Hf Hf O O O O Hf O O Hf O Hf Hf Hf O O Hf Hf O Hf Hf O O O O Hf O O O O O O O O O O O O Ba Ba V O O Ba V O O O O O Ba O O O V V O", "tags": "1000001001111010101000100000111111001100000110100011111111101111011010001222122122122221111112211121212112121222112111222112211122122121112212211111111111111111111111", "positions_angstrom": [[4.247, 6.035, 11.912], [4.351, 6.326, 8.904], [2.448, 8.462, 8.056], [2.838, 4.144, 6.215], [7.627, 9.33, 5.358], [5.653, 1.527, 7.805], [5.202, 0.753, 9.148], [7.677, 0.293, 6.052], [6.146, 0.677, 6.486], [0.638, 4.447, 12.617], [7.508, 7.348, 12.503], [3.791, 6.292, 10.393], [3.945, 7.449, 12.664], [7.079, 5.138, 6.158], [7.591, 9.667, 11.435], [1.261, 4.443, 6.465], [2.011, 4.053, 10.469], [0.442, 7.311, 6.406], [4.458, 9.22, 10.753], [1.574, 8.473, 6.672], [0.241, 3.421, 5.664], [9.214, 2.897, 5.98], [8.387, 4.883, 12.131], [8.537, 1.519, 5.321], [8.112, 7.9, 5.988], [5.745, 7.101, 8.746], [7.882, 7.853, 7.609], [10.353, 6.924, 7.857], [9.939, 3.839, 10.301], [9.841, 0.061, 12.077], [0.103, 7.574, 9.365], [9.027, 10.042, 10.772], [7.391, 6.064, 11.621], [0.399, 6.185, 10.159], [7.291, 6.694, 8.598], [4.309, 4.074, 6.894], [5.691, 9.243, 13.097], [7.254, 8.909, 12.878], [3.362, 9.729, 8.403], [4.557, 2.524, 7.206], [8.149, 4.062, 5.596], [8.451, 0.153, 7.47], [8.473, 1.536, 8.338], [9.58, 8.69, 10.013], [3.962, 10.378, 9.732], [7.405, 5.312, 7.75], [1.462, 8.433, 9.329], [3.285, 7.091, 7.97], [7.002, 2.208, 8.408], [9.685, 7.836, 5.553], [4.292, 9.022, 12.369], [9.742, 3.977, 11.932], [7.844, 6.386, 10.078], [10.256, 4.322, 17.382], [9.337, 2.549, 12.5], [9.291, 1.09, 13.282], [3.343, 1.202, 12.099], [8.832, 0.913, 9.822], [2.283, 2.358, 12.573], [4.376, 4.826, 8.328], [2.104, 3.916, 12.102], [5.835, 5.512, 11.762], [4.828, 1.712, 12.207], [0.724, 4.642, 9.662], [0.984, 4.418, 8.085], [2.953, 0.85, 10.532], [3.203, 10.181, 12.861], [9.368, 2.627, 7.578], [7.471, 4.203, 16.952], [7.318, 6.586, 5.423], [1.026, 5.926, 5.828], [5.529, 4.662, 5.968], [1.001, 9.789, 20.503], [3.844, 6.399, 22.856], [6.332, 1.152, 24.615], [3.845, 9.898, 22.858], [6.638, 2.734, 20.524], [6.374, 6.399, 22.658], [1.127, 6.395, 22.679], [5.473, 2.803, 18.895], [6.331, 4.65, 24.613], [3.532, 1.145, 24.676], [5.065, 1.204, 21.011], [8.772, 8.147, 24.679], [1.086, 4.645, 24.636], [6.332, 8.155, 24.608], [9.101, 2.892, 22.864], [10.209, 8.075, 20.979], [6.286, 10.034, 20.574], [5.616, 10.435, 16.766], [5.186, 8.204, 21.047], [2.558, 0.242, 19.757], [5.744, 8.596, 16.265], [6.374, 9.906, 22.654], [2.383, 6.396, 24.259], [0.857, 2.52, 18.594], [9.022, 8.149, 18.948], [8.735, 5.01, 18.394], [10.219, 1.144, 23.159], [1.159, 2.855, 20.525], [7.624, 9.897, 24.243], [8.139, 9.343, 17.373], [1.128, 9.897, 22.678], [5.446, 10.381, 18.767], [3.094, 3.03, 20.205], [2.383, 2.894, 24.259], [1.81, 5.277, 16.43], [10.216, 4.644, 23.161], [0.09, 6.684, 18.585], [7.624, 6.396, 24.246], [2.383, 9.896, 24.259], [9.101, 9.895, 22.862], [7.472, 8.505, 20.093], [2.624, 5.665, 19.437], [6.376, 2.895, 22.656], [4.248, 4.56, 19.026], [5.408, 6.245, 18.945], [7.627, 0.974, 20.348], [7.624, 2.893, 24.245], [3.532, 8.146, 24.675], [4.963, 4.648, 23.14], [1.11, 6.492, 20.475], [6.46, 6.614, 20.545], [1.128, 2.89, 22.677], [3.847, 2.897, 22.86], [7.681, 7.949, 15.997], [3.845, 1.468, 18.97], [5.457, 4.633, 20.931], [4.962, 8.15, 23.137], [4.964, 1.148, 23.139], [10.376, 9.665, 18.86], [1.087, 8.147, 24.636], [8.77, 4.643, 24.677], [7.594, 1.126, 13.397], [10.217, 8.146, 23.161], [7.073, 1.352, 16.172], [8.177, 3.474, 19.535], [2.206, 8.143, 20.483], [1.088, 1.148, 24.636], [8.774, 1.143, 24.678], [3.131, 3.246, 17.731], [9.102, 6.396, 22.867], [3.53, 4.648, 24.674], [0.139, 1.164, 21.044], [5.074, 0.791, 14.816], [3.722, 0.475, 17.103], [6.124, 3.408, 14.559], [6.716, 2.605, 11.201], [9.097, 1.331, 18.032], [6.25, 4.717, 15.925], [10.026, 0.882, 14.628], [8.019, 9.05, 14.265], [3.715, 8.105, 18.483], [0.742, 6.62, 16.8], [4.892, 4.887, 16.847], [0.257, 4.611, 20.958], [1.327, 2.522, 15.905], [8.092, 6.806, 17.607], [8.335, 6.156, 20.038], [1.688, 10.437, 15.45], [1.73, 7.97, 16.703], [6.735, 6.181, 15.229], [3.358, 4.85, 12.566], [1.458, 3.554, 17.139], [6.435, 1.71, 14.648], [9.952, 7.0, 15.81]]}, "structure_after_r2SCAN": {"cell_angstrom": [10.5, 10.5, 30.0], "elements": "Si Si Si O O Si O Si O O O O O Si O Si O Si O O O Si O O Si O O O O O Si Si Si O Si Si O Si O O O O Si O Si O O O O O Si Si O O O Si Si O O O Si O O Si O O O O O O O O Hf O O O Hf O O O O O O O O O O O Hf Hf O O O O Hf O Hf Hf Hf Hf Hf O O O O Hf O Hf O Hf Hf O O O O Hf O O Hf O Hf Hf Hf O O Hf Hf O Hf Hf O O O O Hf O O O O O O O O O O O O Ba Ba V O O Ba V O O O O O Ba O O O V V O", "tags": "1000001001111010101000100000111111001100000110100011111111101111011010001222122122122221111112211121212112121222112111222112211122122121112212211111111111111111111111", "positions_angstrom": [[4.32, 6.098, 11.925], [4.351, 6.326, 8.904], [2.448, 8.462, 8.056], [2.838, 4.144, 6.215], [7.627, 9.33, 5.358], [5.653, 1.527, 7.805], [5.175, 0.762, 9.127], [7.677, 0.293, 6.052], [6.146, 0.677, 6.486], [0.732, 4.583, 12.584], [7.611, 7.447, 12.435], [3.83, 6.319, 10.403], [4.032, 7.513, 12.664], [7.079, 5.138, 6.158], [7.661, 9.795, 11.455], [1.261, 4.443, 6.465], [2.079, 4.097, 10.45], [0.442, 7.311, 6.406], [4.5, 9.268, 10.763], [1.574, 8.473, 6.672], [0.241, 3.421, 5.664], [9.214, 2.897, 5.98], [8.465, 4.935, 12.135], [8.537, 1.519, 5.321], [8.112, 7.9, 5.988], [5.745, 7.101, 8.746], [7.882, 7.853, 7.609], [10.353, 6.924, 7.857], [9.987, 3.887, 10.301], [9.992, 0.105, 12.008], [0.103, 7.589, 9.368], [9.098, 10.089, 10.772], [7.462, 6.12, 11.631], [0.445, 6.213, 10.148], [7.291, 6.694, 8.598], [4.309, 4.074, 6.894], [5.784, 9.314, 13.096], [7.35, 8.988, 12.886], [3.362, 9.729, 8.403], [4.557, 2.524, 7.206], [8.149, 4.062, 5.596], [8.451, 0.153, 7.47], [8.473, 1.536, 8.338], [9.58, 8.712, 9.997], [3.946, 10.392, 9.741], [7.405, 5.312, 7.75], [1.458, 8.448, 9.316], [3.285, 7.091, 7.97], [7.002, 2.208, 8.408], [9.685, 7.836, 5.553], [4.372, 9.095, 12.392], [9.84, 4.054, 11.939], [7.881, 6.389, 10.058], [10.555, 4.677, 17.436], [9.561, 2.598, 12.48], [9.551, 1.132, 13.259], [3.338, 1.237, 12.052], [8.884, 0.946, 9.801], [2.318, 2.42, 12.546], [4.376, 4.826, 8.328], [2.18, 3.98, 12.091], [5.905, 5.592, 11.769], [4.817, 1.756, 12.021], [0.772, 4.668, 9.667], [0.984, 4.418, 8.085], [2.876, 0.814, 10.515], [3.287, 10.254, 12.878], [9.368, 2.627, 7.578], [7.77, 4.465, 16.994], [7.318, 6.586, 5.423], [1.026, 5.926, 5.828], [5.529, 4.662, 5.968], [1.269, 10.055, 20.541], [4.121, 6.667, 22.9], [6.608, 1.42, 24.659], [4.121, 10.166, 22.902], [6.884, 3.01, 20.575], [6.651, 6.667, 22.702], [1.404, 6.663, 22.723], [5.75, 3.066, 18.92], [6.608, 4.918, 24.656], [3.809, 1.413, 24.72], [5.326, 1.46, 21.036], [9.048, 8.414, 24.722], [1.363, 4.913, 24.679], [6.608, 8.423, 24.652], [9.378, 3.16, 22.908], [10.47, 8.35, 21.003], [6.566, 10.289, 20.646], [6.031, 10.625, 16.87], [5.449, 8.458, 21.081], [2.796, 0.458, 19.66], [6.005, 8.812, 16.265], [6.65, 10.174, 22.698], [2.66, 6.664, 24.303], [1.116, 2.84, 18.646], [9.277, 8.404, 19.009], [9.01, 5.279, 18.465], [10.496, 1.412, 23.202], [1.454, 3.141, 20.581], [7.901, 10.165, 24.287], [8.287, 9.629, 17.398], [1.405, 10.165, 22.722], [5.708, 10.572, 18.841], [3.382, 3.262, 20.213], [2.66, 3.162, 24.302], [2.064, 5.524, 16.386], [10.493, 4.911, 23.205], [0.342, 6.95, 18.646], [7.901, 6.664, 24.289], [2.66, 10.164, 24.303], [9.378, 10.162, 22.906], [7.737, 8.766, 20.149], [2.883, 5.916, 19.468], [6.653, 3.163, 22.7], [4.51, 4.809, 19.044], [5.68, 6.488, 18.972], [7.883, 1.246, 20.4], [7.901, 3.161, 24.289], [3.808, 8.414, 24.719], [5.239, 4.916, 23.183], [1.38, 6.76, 20.526], [6.71, 6.869, 20.594], [1.405, 3.158, 22.72], [4.124, 3.165, 22.904], [7.935, 8.156, 16.047], [4.156, 1.689, 18.996], [5.721, 4.893, 20.963], [5.238, 8.418, 23.181], [5.241, 1.416, 23.182], [10.628, 9.917, 18.887], [1.364, 8.415, 24.68], [9.047, 4.911, 24.72], [7.872, 1.234, 13.456], [10.494, 8.414, 23.205], [7.47, 1.583, 16.3], [8.433, 3.752, 19.6], [2.467, 8.409, 20.55], [1.365, 1.416, 24.68], [9.051, 1.41, 24.721], [3.386, 3.518, 17.733], [9.378, 6.664, 22.91], [3.807, 4.916, 24.718], [0.436, 1.437, 21.057], [5.511, 0.985, 14.85], [4.138, 0.78, 17.101], [6.492, 3.606, 14.584], [6.847, 2.575, 11.32], [9.382, 1.606, 18.226], [6.559, 4.941, 15.938], [10.379, 0.914, 14.542], [8.19, 9.15, 14.214], [4.002, 8.374, 18.578], [0.997, 6.836, 16.86], [5.182, 5.108, 16.829], [0.526, 4.879, 20.993], [1.506, 2.743, 15.973], [8.343, 7.067, 17.665], [8.597, 6.44, 20.086], [1.987, 10.653, 15.684], [2.001, 8.182, 16.826], [7.029, 6.408, 15.227], [3.438, 4.898, 12.56], [1.721, 3.814, 17.169], [6.85, 1.918, 14.774], [10.212, 7.287, 15.88]]}, "run_times": ["melt and quench of 2 cells with the learned potential PET-MAD, 64 runs (166 atoms): 2,913 to 5,235 s each on 4 vCPUs (AMD EPYC, Intel Xeon).", "r²SCAN relaxation, 128 runs (166 atoms): 122 to 1,188 s each on 16 vCPUs (AMD EPYC, Intel Xeon).", "HSE06 single point, 4 runs (166 atoms): 581 to 1,053 s each on 16 vCPUs (AMD EPYC)."]}